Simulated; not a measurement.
{"formula": "Sc4C3", "space_group": "I-43d", "property": "barrier to an ion's migration", "of": {"ion": "Sc", "charge": 3, "mechanism": "interstitial", "path": "the easiest"}, "method": {"name": "r²SCAN in a supercell, on paths from nudged elastic bands in the learned potential PET-MAD", "program": "The DFT code, with UPET 0.3.1 and ASE 3.30 for the paths", "known_error": "For insulators' own interstitials we have compared only four barriers with measurements, and plain r²SCAN was 0.2 to 0.4 eV too low for F in three fluorites, and 0.06 for Ag in AgBr."}, "notes": ["The remaining notes are on the crystal's structure and ground state.", "In an intermetallic compound, boride, carbide or silicide of a transition metal, the gap in r²SCAN can be too wide as well as too narrow."], "values": {"barrier_eV": null}, "structure": {"cell": {"a": 7.203}, "sites": [["Sc", "16c", 0.0491, 0.0491, 0.0491], ["C", "12a", 0.375, 0, 0.25]], "relaxed_in": "r²SCAN", "starting_structure": "a calculated one from the Materials Project"}, "ground_state": {"method": "r²SCAN", "program": "dft", "energy_above_hull_meV_per_atom": 0, "magnetic_order": "none"}, "notes_on_the_results": {"notes": ["No barrier is given, since with the charge of Sc as a simple ion, the supercell of one of the interstitial's forms has no gap left, so either that isn't its charge or the supercell is too small.", "The search ran in the learned potential PET-MAD, in a supercell of 56 atoms that repeats every 10.2 Å, with the crystal's lattice held. The interstitial is made by adding Sc³⁺, against a uniform background charge. A real interstitial may take a lower charge than that.", "As the potential relaxes it, without DFT, the interstitial can rest in several forms. Form A is at (0.25, 0.12, 0.50), with 4 C at 2.22 Å and 4 Sc at 2.42 Å. Form B, which is 0.51 eV higher, is a pair of Sc atoms 2.41 Å apart that share one Sc site. In r²SCAN, with the potential's correction for the cell's size, form A is the lowest, and form B is 0.68 eV higher.", "Energies are counted from the interstitial's lowest form, and the potential's values, with the same correction for the cell's size, are in brackets. Those, and the lengths of the hops, come from structures that the potential relaxed and DFT didn't. The interstitial's hop calculated in r²SCAN is one from form B to form B, in which 2 atoms move together, by 1.34 and 1.08 Å, with its saddle at 0.70 eV (0.55).", "The potential's own energies, on structures that it relaxed and DFT didn't, give 0.55 eV. Taken as they stand, DFT's give a path along ⟨111⟩ at 0.70 eV, which includes +0.02 eV for the cell's size, from structures that the potential relaxed and DFT didn't. That figure fails a check, so it may be far off, and doesn't count as a value.", "In the supercell the potential has 0.53 eV for the saddle that limits its own easiest path, and on the same structures, with no atom moved, a second potential, PET-OMat, has 0.06 eV."]}, "run_times": {"this_property": ["The learned potential PET-MAD, relaxations and nudged elastic bands for an interstitial's hops (57 atoms, at least 10 paths, minima and saddles relaxed again with 225 atoms): 26 min on 16 vCPUs (AMD EPYC).", "The learned potential PET-MAD, finite-difference Hessian to precondition DFT's steps, 3 runs (57 atoms): 37 to 39 s each on 4 vCPUs (Intel Xeon), summing to 1.9 min.", "r²SCAN single point, 4 runs (57 atoms, 2×2×2 k-mesh, charged cell): 24 to 27 s each on 4 vCPUs (AMD EPYC), summing to 1.7 min.", "r²SCAN single point, 3 runs (57 atoms, 2×2×2 k-mesh, charged cell): 12 to 15 s each on 16 vCPUs (AMD EPYC), summing to 40 s.", "Together these used 7.4 vCPU-hours."]}}